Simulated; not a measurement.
{"formula": "ScRh", "space_group": "Pm-3m", "property": "relaxed structure and ground state", "method": {"name": "SCAN", "program": "VASP 6.6.1", "in_general": "The crystal is relaxed with density functional theory in VASP, a plane-wave PAW code, using SCAN, a meta-GGA functional, with spin. DFT starts from a learned potential's guess (PET-MAD or PET-OMat) where that lies near the starting structure, and from the starting structure too where the guess goes far. A few collinear magnetic orders are tried wherever a moment survives, and the relaxation keeps the starting symmetry unless such an order lowers it. All this is at 0 K, for perfectly ordered crystals, without zero-point energy, spin–orbit coupling, a Hubbard U or long-range dispersion forces. VASP gives the energies, forces and stresses, and our own optimiser moves the atoms and the cell, with the stress corrected for the finite cutoff."}, "values": {"volume_Å3_per_atom": 16.35, "density_g_per_cm3": 7.51, "formation_energy_eV_per_atom": -1.156, "band_gap_eV": 0.0, "magnetic_order": "none"}, "structure": {"cell": {"a": 3.198}, "sites": [["Sc", "1a", 0, 0, 0], ["Rh", "1b", 0.5, 0.5, 0.5]], "relaxed_in": "SCAN", "starting_structure": "a measured one from the Crystallography Open Database", "before_relaxation": {"space_group": "Pm-3m", "cell": {"a": 3.204}, "sites": [["Sc", "1a", 0, 0, 0], ["Rh", "1b", 0.5, 0.5, 0.5]]}}, "measured": ["Measured at an unlisted temperature: a = 3.204 Å (Dwight et al., Acta Crystallographica 18, 835, 1965; COD 2310892). The relaxed volume is 0.6% smaller."], "notes_on_the_results": {"notes": ["Relaxed ScRh: space group Pm-3m, 2 atoms in the primitive cell, 16.35 Å³ per atom, 7.51 g/cm³", "Neighbours: Sc has 8 Rh at 2.77 Å and 6 Sc at 3.20 Å. Rh has 8 Sc at 2.77 Å and 6 Rh at 3.20 Å.", "Formation energy: −1.156 eV per atom, from hcp Sc (space group P6_3/mmc, ferromagnetic in SCAN, unlike the real metal) and fcc Rh (space group Fm-3m).", "Magnetism: no moments. No lower state came from starting with parallel spins.", "Band gap (SCAN): none, so it is a metal. Its electrons could fill whole bands, but these overlap the next by at least 1.14 eV. The density of states at the Fermi level, averaged over about 0.1 eV, is 0.25 per eV per atom."]}, "run_times": {"this_calculation": ["VASP, SCAN single point, 3 runs (2 atoms, light settings): from 26 s (128 k-points, spin-polarised) to 51 s (1,372 k-points, spin-polarised) on 4 vCPUs (AMD EPYC), summing to 1.7 min.", "The learned potential PET-OMat, finite-difference Hessian to precondition DFT's relaxation, 2 runs (2 atoms): 7 to 9 s each on 4 vCPUs.", "VASP, SCAN relaxation, 2 runs (2 atoms, 3 steps): 76 s (1,372 k-points) and 99 s (3,456 k-points) on 4 vCPUs.", "VASP, SCAN single point with band energies (2 atoms, 1,372 k-points, bands at 140 k-points): 61 s on 4 vCPUs (AMD EPYC).", "Together these used 24 vCPU-minutes."]}}